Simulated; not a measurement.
{"formula": "RbCuGa2Cl8", "space_group": "P-3", "property": "refractive index and optical absorption", "method": {"name": "r²SCAN+rVV10 by independent particles, moved to HSE06's gap, without excitons, local fields, phonons or spin–orbit coupling", "program": "dft", "known_error": "In our tests on 54 crystals with direct gaps over 1.2 eV, it missed the refractive index measured below the gap by 3% on average, while Abbe numbers were about a quarter too high, and absorption near the edge was often only half the measured."}, "notes": ["The onsets share the error of HSE06's gap. In our tests on 80 compounds of Cu or Ag, HSE06 missed the measured gap by 0.35 eV on average, and was usually too narrow.", "The remaining notes are on the crystal's structure and ground state.", "r²SCAN binds monovalent Cu in halides too weakly against divalent Cu and the metal, by 0.3 to 0.5 eV for each Cu atom in our tests against measurement. So it makes the real CuCl, CuBr and CuI unstable, and halides with less Cu too stable.", "r²SCAN+rVV10 puts Cu's and Ag's filled d levels too high, so such a compound's gap is typically 1 to 2 eV too narrow, and can close."], "values": {"refractive_index_at_long_wavelengths": 1.77, "electronic_permittivity": 3.13, "refractive_index_at_589_nm": 1.8, "refractive_index_at_589_nm_by_polarisation": {"across c": 1.81, "along c": 1.79}, "birefringence_at_long_wavelengths": 0.014, "birefringence_at_589_nm": 0.016, "abbe_number": 34, "onset_of_direct_absorption_at_1_per_μm_eV": 4.11, "onset_above_band_gap_eV": 0.48, "onset_of_direct_absorption_at_10_per_μm_eV": 4.5, "direct_absorption_at_589_nm_per_μm": 0, "efficiency_of_an_ideal_solar_cell_0.5_μm_thick_by_direct_absorption_percent": 0.1}, "structure": {"cell": {"a": 6.228, "c": 8.833}, "sites": [["Rb", "1a", 0, 0, 0], ["Cu", "1b", 0, 0, 0.5], ["Ga", "2d", "1/3", "2/3", 0.258], ["Cl", "2d", "1/3", "2/3", 0.0105], ["Cl", "6g", 0.0025, 0.3254, 0.3319]], "relaxed_in": "r²SCAN+rVV10", "starting_structure": "a calculated one from the Alexandria database"}, "ground_state": {"method": "r²SCAN+rVV10", "program": "dft", "energy_above_hull_meV_per_atom": 17, "magnetic_order": "none"}, "notes_on_the_results": {"notes": ["Every transition is moved up by 1.55 eV, which makes the least direct gap 3.65 eV, as in HSE06. That is also its band gap, to within 0.02 eV.", "The transition across r²SCAN+rVV10's least direct gap, at Γ, is forbidden or nearly so: its Kane energy 2|p|²/m is under 0.01 eV. The first transition at that point whose mean Kane energy is 1 eV or more lies 2.73 eV higher.", "Direct absorption that is under 1 per μm, but can still matter in a thick piece, begins at the least direct gap of 3.65 eV.", "The polarisations' onsets lie close together: their spread, from where one reaches 1 per μm to where all do, is 0.05 eV.", "Up to 11 eV, the mean ε₂, smoothed by 0.1 eV, has 5 peaks, of which the lowest in energy and the most prominent are 1.6 at 4.6 eV, 2.1 at 7.5 eV, 2.3 at 8.2 eV and 5.3 at 10.2 eV."]}, "run_times": {"this_property": ["HSE06 single point with band energies (12 atoms, 36 k-points, bands at 2 k-points): 19 s on 16 vCPUs (Intel Xeon).", "r²SCAN+rVV10 single point with independent-particle optics (12 atoms, 72 k-points, 110 bands, k·p interpolation between the k-points): 50 s on 4 vCPUs (Intel Xeon).", "r²SCAN+rVV10 single point with independent-particle optics (12 atoms, 72 k-points, 1 k-point for the optics, 22 empty bands): 36 s on 4 vCPUs (Intel Xeon).", "Together these used 11 vCPU-minutes."]}}